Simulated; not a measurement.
{"formula": "FeSb2O4", "space_group": "P4_2/mbc", "property": "the electronic and static permittivities, Born charges and optical vibrations at Γ", "method": {"name": "the dielectric response, starting from the crystal as relaxed in r²SCAN+D3", "program": "our DFT code", "run_in": "r²SCAN+U+rVV10, with HSE06's ε∞", "as_run": ["In r²SCAN+D3 the gap is under 0.3 eV, so the crystal was relaxed again in r²SCAN+U+rVV10, with a U of 2.5 eV on Fe. Its cell is then 1.1% larger, and its gap on the k-mesh is 1.43 eV."], "in_general": "Perturbation theory gives the electronic permittivity and, except in most magnets, the Born charges. Where it can't take the ground state's functional, another stands in. Harmonic vibrations give the ions' part. Against measurements, r²SCAN's electronic permittivity was typically 5% off (HSE06's 2%), at worst 31% high or 66% low, and the top frequency 3%. Across 120 crystals, r²SCAN's static permittivity was typically 4% off below 20, and 21% above. Our DFT code gives the electrons' response and force constants. A repeat uses VASP. Our own scripts take slopes where runs give only forces or Berry phases, impose symmetry and sum rules, find the modes, and apply Gonze and Lee's formulas."}, "caution": "Some of these results are doubtful; see the notes after them.", "structure": {"cell": {"a": 8.594, "c": 5.854}, "sites": [["Fe", "4d", 0, 0.5, 0.25], ["Sb", "8h", 0.1643, 0.1739, 0], ["O", "8g", 0.1776, 0.6776, 0.25], ["O", "8h", 0.1402, 0.3995, 0]], "relaxed_in": "r²SCAN+D3", "starting_structure": "a measured one from the Crystallography Open Database"}, "values": {"electronic_permittivity": "4.44 (in HSE06, on the structure from r²SCAN+U+rVV10)", "static_permittivity": null, "refractive_index": "2.107 (in HSE06, on the structure from r²SCAN+U+rVV10)", "birefringence": "0.059 (in HSE06, on the structure from r²SCAN+U+rVV10)", "lowest_optical_vibration_at_Γ_in_cm⁻¹": "-65 (in r²SCAN+U+rVV10)", "highest_vibration_at_Γ_without_the_longitudinal_shift_in_cm⁻¹": "736 (in r²SCAN+U+rVV10)", "highest_vibration_at_Γ_with_the_longitudinal_shift_in_cm⁻¹": 736}, "notes_on_the_results": {"notes": ["In r²SCAN+D3 the gap is under 0.3 eV, so the crystal was relaxed again in r²SCAN+U+rVV10, with a U of 2.5 eV on Fe. Its cell is then 1.1% larger, and its gap on the k-mesh is 1.43 eV.", "Our DFT code calculated the vibrations at Γ and the Born charges in r²SCAN+U+rVV10, from the forces and the Berry phases with atoms moved, for the relaxed crystal, in its magnetic order. Perturbation theory here doesn't take that functional with spin, so the electronic permittivity is HSE06's, on the same structure. In our tests HSE06's electronic permittivity was 5% below the measured one in MnO, and 7 to 25% below PBEsol+U's in four oxides.", "Electronic permittivity ε∞, with the ions held: 4.35 in the plane of a and b and 4.61 along c, with a mean of 4.44. Well below the gap and above the vibrations, the mean gives a refractive index of 2.107, and the birefringence is 0.059, with the higher index for a field along c.", "Born charges in e, as means over directions: Fe +2.38 (principal values +2.17, +2.36 and +2.62), Sb +3.11 (principal values +2.26, +3.51 and +3.57), O1 −2.15 (principal values −3.53, −1.91 and −1.00), O2 −2.16 (principal values −3.25, −1.81 and −1.41).", "The static permittivity is too unsure to count as a result. A vibration at Γ is imaginary, at 65i cm⁻¹, so in r²SCAN+U+rVV10 the crystal would distort, unless zero-point motion or heat holds it. The ions' response holds only at a minimum. Moving the atoms along the vibration at 65i cm⁻¹ would lower the space group to C2/c or P2_1/c, or further, depending on how its components are combined. As calculated, the static permittivity would be 9.01 in the plane of a and b and 12.4 along c, with a mean of 10.1.", "Optical vibrations at Γ, without the longitudinal shift, run from 65i to 736 cm⁻¹, and number 81. The lowest one's kinetic energy is 95% O, and the highest one's 93% O. With the field that a long polar wave brings, the polar vibrations reach 718 cm⁻¹ at most, so the highest frequency is still the 736 of one that isn't polar.", "By site, the lowest vibration's kinetic energy is 50% O2 and 44% O1.", "For comparison, the crystal was relaxed again and calculated wholly in PBEsol, with a U of 3.5 eV on Fe, without dispersion forces. Its volume there is 0.3% larger. That gives a mean electronic permittivity of 5.26 and no firm static one, with the lowest vibration at 59i cm⁻¹."], "on_the_method": {"caveats": ["The static permittivity is too unsure to count as a result. A vibration at Γ is imaginary, at 65i cm⁻¹, so in r²SCAN+U+rVV10 the crystal would distort, unless zero-point motion or heat holds it.", "Our DFT code calculated the vibrations at Γ and the Born charges in r²SCAN+U+rVV10, from the forces and the Berry phases with atoms moved, for the relaxed crystal, in its magnetic order. Perturbation theory here doesn't take that functional with spin, so the electronic permittivity is HSE06's, on the same structure. In our tests HSE06's electronic permittivity was 5% below the measured one in MnO, and 7 to 25% below PBEsol+U's in four oxides.", "D3's coefficients change steeply with this crystal's size, which may have given it a false cell, energy, modulus or magnetic order."]}}, "run_times": {"this_calculation": ["Our DFT code, r²SCAN+U+rVV10 single point, 2 runs (28 atoms, 24 k-points, spin-polarised): 27 s each on 4 vCPUs (AMD EPYC).", "Our DFT code, r²SCAN+U+rVV10 single point (28 atoms, 90 k-points, spin-polarised): 17 s on 16 vCPUs (AMD EPYC).", "Our DFT code, r²SCAN+U+rVV10 search for the lowest filling of the orbitals (28 atoms, 8 k-points, spin-polarised, light settings): 6.9 min on 4 vCPUs (AMD EPYC).", "Our DFT code, r²SCAN+U+rVV10 relaxation (28 atoms, 24 k-points, spin-polarised, 6 steps): 23 s on 16 vCPUs (AMD EPYC).", "Our DFT code, r²SCAN+U+rVV10 single point with band energies, 2 runs (28 atoms, 90 k-points, spin-polarised): 36 s (bands at 5 k-points) and 77 s (bands at 58 k-points) on 16 vCPUs (Intel Xeon).", "Our DFT code, r²SCAN+U+rVV10 finite-difference Γ-point phonons with their ground state (28 atoms, 54 k-points, spin-polarised): 32 min on 16 vCPUs (AMD EPYC).", "Our DFT code, r²SCAN+U+rVV10 single point with Berry-phase polarisation, 14 runs (28 atoms, 175 k-points, spin-polarised): 3.0 to 19 min each on 16 vCPUs, summing to 2.3 h.", "Our DFT code, HSE06 single point (28 atoms, 24 k-points, spin-polarised): 5.0 min on 16 vCPUs (AMD EPYC).", "Our DFT code, HSE06 DFPT permittivity and Born charges with their ground state (28 atoms, 24 k-points, spin-polarised): 44 min on 32 vCPUs (AMD EPYC).", "Our DFT code, PBEsol+U single point, 3 runs (28 atoms, spin-polarised): from 21 s (24 k-points) to 47 s (90 k-points) on 4 vCPUs (AMD EPYC), summing to 90 s.", "Our DFT code, PBEsol+U search for the lowest filling of the orbitals (28 atoms, 8 k-points, spin-polarised, light settings): 46 s on 4 vCPUs (AMD EPYC).", "Our DFT code, PBEsol+U relaxation (28 atoms, 24 k-points, spin-polarised, 6 steps): 26 s on 16 vCPUs (Intel Xeon).", "Our DFT code, PBEsol+U single point with band energies, 2 runs (28 atoms, 90 k-points, spin-polarised): 35 s (bands at 5 k-points) and 1.9 min (bands at 58 k-points) on 16 vCPUs (Intel Xeon).", "Our DFT code, PBEsol+U DFPT Γ-point phonons, permittivity and Born charges with their ground state (28 atoms, 54 k-points, 96-point k-mesh for the field's response in a reduced basis, spin-polarised): 75 min on 16 vCPUs (Intel Xeon).", "Together these used 93 vCPU-hours."]}}